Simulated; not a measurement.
{"title": "Later ligand exchange, on hydroxylated α-Al₂O₃(0001), with 15.3 bridging OH per nm²: first GaMe₃ binds at O–H and loses Me as CH₄; and in this step the grafted group loses Me as CH₄ to another O–H", "sort": "later ligand exchange", "process": "Steps of this sort occur in a precursor's half-cycle of atomic layer deposition. These molecules and this surface are one of many combinations that were calculated for comparison, and need not be a working process.", "equation": "O–H* + O–GaMe₂* → (O)₂GaMe* + CH₄", "notation": "A star marks what is bound to the surface. The atoms before a grafted atom count the surface's hydrogens that its ligands have taken, and it may be bonded to more. Me is methyl.", "surface": "hydroxylated α-Al₂O₃(0001), with 15.3 bridging OH per nm², carrying the product of O–H* + GaMe₃ → O–GaMe₂* + CH₄. Its Ga atom is bonded to one O and one OH of the face's own", "molecules": ["GaMe₃, trimethylgallium (TMGa)", "CH₄, methane"], "series": [{"series": "on several surfaces: first GaMe₃ binds at X–H and loses Me as CH₄; and in this step the grafted group loses Me as CH₄ to another X–H", "what_changes": "the surface", "here": "hydroxylated α-Al₂O₃(0001), with 15.3 bridging OH per nm²"}, {"series": "on hydroxylated α-Al₂O₃(0001), with 15.3 bridging OH per nm²: first MMe₃ binds at O–H and loses Me as CH₄; and in this step the grafted group loses Me as CH₄ to another O–H", "what_changes": "the central atom M", "here": "Ga"}, {"series": "on hydroxylated α-Al₂O₃(0001), with 15.3 bridging OH per nm²: first GaL₃ binds at O–H and loses L as HL; and in this step the grafted group loses L as HL to another O–H", "what_changes": "the ligand L", "here": "Me"}, {"series": "on hydroxylated α-Al₂O₃(0001), with 15.3 bridging OH per nm²: GaMe₃ loses one Me after another, the first as it arrives from the gas", "what_changes": "the number of ligands already lost", "here": 1}], "method": {"slab": "The slab was cut from the bulk crystal, with 4 Al–O₃–Al layers, of which the lowest is held. Each outer Al was replaced by three H. Its back is bare and relaxed. The cell has r²SCAN+rVV10's own lattice constants. For this record DFT relaxed all but the 35 held atoms of the slab's 162 (Al₄₉GaC₂H₂₆O₈₄), in a periodic cell of 12.58 by 12.58 Å at 120° (1.37 nm²) that is 27.5 Å high.", "dft": "Plane-wave PAW DFT in our DFT code, with a cutoff of 540 eV (around which the plane waves fade out), the Γ point alone, Gaussian smearing of 0.01 eV and a dipole correction. Each gas is one molecule in a box, at the same cutoff. Structures were converged on r²SCAN+rVV10's own forces, to 0.03 eV/Å unless a doubt says otherwise, by our optimiser, in which a learned potential only chooses the next point. Each energy is then a single point with a search for lower electronic states, magnetic ones included. The values in HSE06-D3(BJ), rev-vdW-DF2, RPBE and ωB97M-V are such single points on r²SCAN+rVV10's structures, and not those methods' own minima or saddles. RPBE has no dispersion term, so can put a state that dispersion binds, as it does a large adsorbed molecule, far too high.", "search": "Paths were searched with the potential PET-MAD (PET-MAD-S 1.6, learned from r²SCAN without spin), with D3(BJ) added. From 18 choices of reacting atoms it relaxed 217 poses with the bonds half made, tried to climb from 32 of them to saddles, and drove the bonds from 20 other starts, and found 50 paths, repeats included. The choices were of these sorts: at an OH bonded to two Al and one Ga, with that group's own hydrogen; at an OH bonded to two Al, with that group's own hydrogen; at an OH bonded to two Al and one Ga, with the proton of a neighbour, an OH bonded to two Al; at an OH bonded to two Al, with the proton of a neighbour, an OH bonded to two Al. A second learned potential made 169 further searches for saddles. 8 of the lowest paths were then tried in DFT. The record gives one that runs downhill from the gas if there is one, and otherwise the lowest, preferring those without side reactions. Each saddle has a negative curvature in DFT, and was followed down on both sides. A lower path, or another reaction altogether, may exist.", "zero_point_terms": "They are harmonic, from the vibrations of 16 atoms at and around the reacting bonds, with all the others held. Each is for r²SCAN+rVV10's own states, and needn't suit a method whose value is between others."}, "known_errors": ["This sort of step missed our check against measurements. Against 4 measured apparent activation energies, of silanes with silica's OH and of water with Al–CH₃, with zero-point terms added, r²SCAN+rVV10 was off by 0.27 eV on average (31% of their mean size), and too low in 2. On the same structures the error was 0.26 eV (30%) in HSE06-D3(BJ), 0.28 eV (33%) in rev-vdW-DF2, 0.48 eV (56%) in RPBE. Of 5 differences over 0.3 eV between those cases, r²SCAN+rVV10 had the right sign in 3, and was off by 0.45 eV (55%) on average. One reference was measured in supercritical CO₂, and one is our slope through two measured rates. No barrier of a metal precursor, or on a nitride, was checked. As a rough test of energies, one molecule's ligand exchanges in r²SCAN+rVV10 released this share of a whole cycle's measured heat, which includes the film's condensation: 72% for Al₂O₃.", "In 97 random steps of this kind, searched with one potential, a second search with twice the tries found a path more than 0.1 eV lower, or one with no barrier, in 16, where barriers averaged 0.9 eV. Three slower ones hadn't ended, and neither search can find a mechanism that wasn't among its routes.", "On our structures, mostly of non-metals, VASP's single points repeated 133 of r²SCAN+rVV10's barriers to 0.008 eV on average (1% of their mean size), and 159 reaction energies to 0.012 eV (1%). A finer k-mesh moved such values by under 0.01 eV on average (under 1%), and by 0.17 eV at most.", "Energies are electronic ones, extrapolated to no smearing, with no zero-point, thermal or entropy terms and no spin–orbit coupling. They hold for this slab and coverage, and the slab's size wasn't varied for this case."], "reacting_bonds": {"site_and_mechanism": "at an OH bonded to two Al and one Ga, with the proton of a neighbour, an OH bonded to two Al", "bonds_to_form": ["H140–C159"], "bonds_to_break": ["O121–H140", "Ga154–C159"]}, "outcome": "One saddle was found on the path.", "values": [{"quantity": "barrier", "definition": "The energy of the saddle less that of the surface before the step.", "eV": {"r²SCAN+rVV10": 1.31, "HSE06-D3(BJ)": 1.38, "rev-vdW-DF2": 1.25, "RPBE": 1.25, "ωB97M-V": 1.48}, "agreement": "The slab's 4 methods with dispersion span 0.23 eV, or 18% of r²SCAN+rVV10's value.", "zero_point_term_to_add_eV": {"r²SCAN+rVV10": -0.14}}, {"quantity": "reverse barrier", "definition": "The energy of the saddle less that of the path's end.", "eV": {"r²SCAN+rVV10": 1.87, "HSE06-D3(BJ)": 1.94, "rev-vdW-DF2": 1.86, "RPBE": 2.12, "ωB97M-V": 2.02}, "agreement": "The slab's 4 methods with dispersion span 0.16 eV, or 9% of r²SCAN+rVV10's value.", "zero_point_term_to_add_eV": {"r²SCAN+rVV10": -0.1}}, {"quantity": "reaction energy", "definition": "The energy of the products apart less that of the surface before the step. It's negative where the step releases energy. The surface after was relaxed from this path's end, and may not be in its lowest form.", "eV": {"r²SCAN+rVV10": -0.38, "HSE06-D3(BJ)": -0.35, "rev-vdW-DF2": -0.45, "RPBE": -0.94, "ωB97M-V": -0.36}, "agreement": "The slab's 4 methods with dispersion agree on the sign, and span 0.10 eV, or 26% of r²SCAN+rVV10's value. RPBE, without dispersion, has the same sign as r²SCAN+rVV10.", "zero_point_term_to_add_eV": {"r²SCAN+rVV10": -0.08}}, {"quantity": "reaction energy to the lowest product found", "definition": "The same equation's energy, to the lowest product of a separate search over sites and conformers, which a learned potential proposed and DFT relaxed. No path to that product was calculated. This case's series take this value. Its route or site, before it relaxed: with the Ga set on two O of the face's, in a search over the places beside its anchor. In it O128 is bonded to H150, Al109 and Al100; O133 is bonded to Al107, Ga154 and Al105; Ga154 is bonded to O114, O133, C155 and O122.", "eV": {"r²SCAN+rVV10": -0.85, "HSE06-D3(BJ)": -0.8, "rev-vdW-DF2": -0.79, "RPBE": -1.13, "ωB97M-V": -0.81}, "agreement": "The slab's 4 methods with dispersion agree on the sign, and span 0.06 eV, or 7% of r²SCAN+rVV10's value. RPBE, without dispersion, has the same sign as r²SCAN+rVV10."}, {"quantity": "reaction energy before anything leaves", "definition": "The energy of the path's end less that of the surface before the step.", "eV": {"r²SCAN+rVV10": -0.56, "HSE06-D3(BJ)": -0.56, "rev-vdW-DF2": -0.61, "RPBE": -0.87, "ωB97M-V": -0.54}, "agreement": "The slab's 4 methods with dispersion agree on the sign, and span 0.07 eV, or 12% of r²SCAN+rVV10's value. RPBE, without dispersion, has the same sign as r²SCAN+rVV10.", "zero_point_term_to_add_eV": {"r²SCAN+rVV10": -0.04}}, {"quantity": "desorption energy of what leaves", "definition": "The energy of the products apart less that of the path's end. It includes the surface's relaxation afterwards, and no barrier to it was searched for.", "eV": {"r²SCAN+rVV10": 0.18, "HSE06-D3(BJ)": 0.2, "rev-vdW-DF2": 0.16, "RPBE": -0.07, "ωB97M-V": 0.19}, "agreement": "The slab's 4 methods with dispersion agree on the sign, and span 0.04 eV, or 22% of r²SCAN+rVV10's value. RPBE, without dispersion, has the opposite sign to r²SCAN+rVV10.", "zero_point_term_to_add_eV": {"r²SCAN+rVV10": -0.04}}], "rate_constants": {"about": "log₁₀ of rates in s⁻¹ over one saddle at one site, by harmonic transition-state theory. Each takes its method's energies, and r²SCAN+rVV10's quantum vibrations of the atoms that the zero-point terms cover, with those under 50 cm⁻¹ raised to that. The spread is that of the methods with dispersion. It isn't the whole error, since tunnelling, other paths, anharmonic motion and the other atoms' entropy are left out. None is given where a barrier is too low for the theory, or from a molecule that the method binds by under 3kT. They haven't been checked against measurements, and aren't rates of growth or etching.", "tables": [{"of": "From the surface before the step over the saddle.", "rates": [{"celsius": 100, "log10_per_second": {"r²SCAN+rVV10": -2.8, "HSE06-D3(BJ)": -3.7, "rev-vdW-DF2": -1.9, "RPBE": -1.9, "ωB97M-V": -5.0}, "spread_in_decades": 3.1}, {"celsius": 200, "log10_per_second": {"r²SCAN+rVV10": 0.7, "HSE06-D3(BJ)": -0.1, "rev-vdW-DF2": 1.3, "RPBE": 1.3, "ωB97M-V": -1.1}, "spread_in_decades": 2.4}, {"celsius": 300, "log10_per_second": {"r²SCAN+rVV10": 2.9, "HSE06-D3(BJ)": 2.2, "rev-vdW-DF2": 3.4, "RPBE": 3.4, "ωB97M-V": 1.4}, "spread_in_decades": 2.0}, {"celsius": 400, "log10_per_second": {"r²SCAN+rVV10": 4.4, "HSE06-D3(BJ)": 3.9, "rev-vdW-DF2": 4.9, "RPBE": 4.9, "ωB97M-V": 3.2}, "spread_in_decades": 1.7}]}, {"of": "Backwards from the path's end over the saddle. The molecule can desorb instead, so this doesn't rank gases by how readily they react.", "rates": [{"celsius": 100, "log10_per_second": {"r²SCAN+rVV10": -12.9, "HSE06-D3(BJ)": -13.8, "rev-vdW-DF2": -12.7, "RPBE": null, "ωB97M-V": -14.9}, "spread_in_decades": 2.2}, {"celsius": 200, "log10_per_second": {"r²SCAN+rVV10": -7.9, "HSE06-D3(BJ)": -8.6, "rev-vdW-DF2": null, "RPBE": null, "ωB97M-V": -9.5}}, {"celsius": 300, "log10_per_second": {"r²SCAN+rVV10": null, "HSE06-D3(BJ)": -5.3, "rev-vdW-DF2": null, "RPBE": null, "ωB97M-V": null}}]}]}, "states": {"about": "All of these are r²SCAN+rVV10's, unless a key names another method. An atom's number is its place in the cell, and a bonded neighbour is any atom within about 1.3 times the sum of the covalent radii, which at a saddle can be a mere contact. Energies count from the surface before the step, with any arriving gas far away. An imaginary wavenumber is from DFT's curvature along a direction that the optimiser's model gave, so its size is a lower limit. Stiff vibrations are the harmonic ones above 1300 cm⁻¹, of the atoms around the reacting bonds alone. A slab's gap and edges are those of the whole thin slab at its k-points, surface states and underside included, so they aren't the material's own. Where a molecule has no bound empty level, its LUMO is a state of its box. The dipole is the whole cell's, and is positive where its positive end is on top.", "in_order": [{"state": "the surface before the step", "is": "a minimum", "energy_eV": 0.0, "lengths_Å": {"H140–C159": 1.97, "O121–H140": 0.96, "Ga154–C159": 2.0}, "bonded_neighbours_Å": {"O121": "H140 0.96, Al107 1.82, Al100 1.91", "H140": "O121 0.96", "Ga154": "O114 1.87, O128 2.06, C155 1.98, C159 2.00", "C159": "H160 1.09, H162 1.09, H161 1.09, Ga154 2.00"}, "bader_charges_e": {"O121": -1.47, "H140": 0.58, "Ga154": 1.57, "C159": -0.44}, "gap_eV": {"r²SCAN+rVV10": 5.06, "HSE06-D3(BJ)": 5.7}, "band_edges_from_the_vacuum_eV": {"r²SCAN+rVV10": {"highest_filled": -5.85, "lowest_empty": -0.79}, "HSE06-D3(BJ)": {"highest_filled": -6.54, "lowest_empty": -0.84}}, "dipole_e_Å": 0.62}, {"state": "the path's start", "is": "a minimum", "energy_eV": 0.0, "lengths_Å": {"H140–C159": 1.96, "O121–H140": 0.96, "Ga154–C159": 2.0}}, {"state": "the saddle", "is": "a saddle", "energy_eV": 1.31, "lengths_Å": {"H140–C159": 1.29, "O121–H140": 1.36, "Ga154–C159": 2.31}, "angles_deg": {"O121–H140–C159": 178, "Ga154–C159–H140": 56}, "imaginary_wavenumber_per_cm": 964, "bonded_neighbours_Å": {"O121": "Al107 1.79, Al100 1.86", "H140": "C159 1.29, Ga154 1.92", "Ga154": "O114 1.82, O128 1.94, H140 1.92, C155 1.96, C159 2.31", "C159": "H161 1.09, H160 1.09, H162 1.10, H140 1.29, Ga154 2.31"}, "bader_charges_e": {"O121": -1.57, "H140": 0.38, "Ga154": 1.71, "C159": -0.39}, "gap_eV": {"r²SCAN+rVV10": 4.37, "HSE06-D3(BJ)": 5.04}, "dipole_e_Å": 0.77}, {"state": "the path's end", "is": "a minimum", "energy_eV": -0.56, "lengths_Å": {"H140–C159": 1.09, "O121–H140": 3.55, "Ga154–C159": 4.58}, "bonded_neighbours_Å": {"O121": "Al107 1.80, Al100 1.96, Ga154 1.83", "H140": "C159 1.09", "Ga154": "O114 1.83, O121 1.83, O128 2.01, C155 1.93", "C159": "H161 1.09, H140 1.09, H162 1.09, H160 1.09"}, "bader_charges_e": {"O121": -1.55, "H140": 0.03, "Ga154": 1.7, "C159": -0.01}, "gap_eV": {"r²SCAN+rVV10": 4.89, "HSE06-D3(BJ)": 5.56}, "dipole_e_Å": 0.8, "other_bonds_since_the_reactants": "O121–Ga154 formed"}, {"state": "the surface after the step", "is": "a minimum", "stiff_vibrations_per_cm": [1456, 1460, 3032, 3126, 3126, 3488], "bonded_neighbours_Å": {"O121": "Al107 1.80, Al100 1.96, Ga154 1.83", "Ga154": "O114 1.83, O121 1.83, O128 2.01, C155 1.93"}, "bader_charges_e": {"O121": -1.55, "Ga154": 1.71}, "gap_eV": {"r²SCAN+rVV10": 4.91, "HSE06-D3(BJ)": 5.59}, "band_edges_from_the_vacuum_eV": {"r²SCAN+rVV10": {"highest_filled": -5.56, "lowest_empty": -0.65}, "HSE06-D3(BJ)": {"highest_filled": -6.34, "lowest_empty": -0.75}}, "dipole_e_Å": 0.79, "other_bonds_since_the_reactants": "O121–Ga154 formed"}, {"state": "the leaving gas", "is": "a molecule of CH₄", "lengths_Å": {"H140–C159": 1.09}, "bonded_neighbours_Å": {"H140": "C159 1.09", "C159": "H161 1.09, H160 1.09, H140 1.09, H162 1.09"}, "bader_charges_e": {"H140": -0.01, "C159": 0.02}, "homo_lumo_gap_eV": {"r²SCAN+rVV10": 9.74, "HSE06-D3(BJ)": 10.18}}]}, "structures": {"about": "Positions in Å of the reacting groups and the atoms that hold them, with the vacuum along +z. The slab is periodic in its plane, so two bonded atoms may be printed a cell apart. The minima and saddles are r²SCAN+rVV10's.", "the path's start": "Al100 1.76 5.22 11.36; Al107 -0.93 4.67 11.70; O114 1.63 6.59 12.67; O121 0.63 4.17 12.49; O128 3.27 4.65 12.76; H140 0.69 4.36 13.43; Ga154 2.35 5.81 14.20; C155 3.67 6.76 15.32; C159 1.08 4.74 15.32; H160 1.31 4.98 16.36; H161 0.03 5.00 15.15; H162 1.19 3.66 15.21", "the saddle": "Al100 1.71 5.21 11.29; Al107 -0.86 4.67 11.76; O114 1.58 6.61 12.60; O121 0.70 4.27 12.54; O128 3.32 4.63 12.78; H140 0.93 4.06 13.86; Ga154 2.12 5.56 13.98; C155 2.93 6.42 15.54; C159 1.11 3.83 15.12; H160 2.09 3.58 15.53; H161 0.56 4.45 15.83; H162 0.57 2.88 15.00", "the path's end": "Al100 1.73 5.21 11.24; Al107 -0.88 4.67 11.75; O114 1.58 6.59 12.60; O121 0.67 4.25 12.58; O128 3.23 4.62 12.76; H140 0.94 1.60 14.92; Ga154 1.63 5.22 13.81; C155 1.70 5.15 15.73; C159 1.40 1.08 15.77; H160 2.48 1.08 15.67; H161 1.13 1.58 16.70; H162 1.04 0.06 15.80"}, "run_times": ["search for the lowest product with the learned potential PET-MAD and D3(BJ), 2 runs (162 to 167 atoms): 509 to 536 s each on 16 vCPUs (AMD EPYC).", "first guesses at the step's saddles with the learned potential PET-MAD and D3(BJ), 2 runs (162 to 167 atoms): 654 to 1,085 s each on 16 vCPUs (AMD EPYC).", "relaxations with a learned potential, and not DFT, 2 runs (157 to 162 atoms): 8 to 49 s each on one shared H100.", "checks of the proposed structures with the learned potential PET-MAD and D3(BJ), 3 runs (162 to 167 atoms): 43 to 146 s each on 8 vCPUs (AMD EPYC, Intel Xeon).", "r²SCAN+rVV10 relaxation in our DFT code, with the learned potential PET-MAD choosing the steps, 14 runs (154 to 162 atoms): 35 to 282 s each on 16 vCPUs (AMD EPYC, Intel Xeon).", "r²SCAN+rVV10 single point in our DFT code, with a search for lower electronic states, 19 runs (154 to 162 atoms): 46 to 362 s each on 16 vCPUs (AMD EPYC, Intel Xeon).", "r²SCAN+rVV10 relaxation of a molecule in our DFT code, with the learned potential PET-MAD choosing the steps, 3 runs (5 to 13 atoms): 16 to 44 s each on 8 vCPUs (AMD EPYC).", "r²SCAN+rVV10 single point of a molecule in our DFT code, with a search for lower electronic states, 3 runs (5 to 13 atoms): 15 to 37 s each on 8 vCPUs (AMD EPYC).", "relaxations with the learned potential PET-MAD and D3(BJ), 2 runs (157 to 162 atoms): 178 to 259 s each on 16 vCPUs (AMD EPYC).", "search for the step's paths with the learned potential PET-MAD and D3(BJ) (162 atoms): 5,328 s on 16 vCPUs (AMD EPYC).", "searches for saddles and their ends with a learned potential, and not DFT, 3 runs (162 atoms): 31 to 315 s each on one shared H100.", "turning groups about their bonds, with no energies: 4 s on 4 vCPUs (AMD EPYC).", "r²SCAN+rVV10 search for saddles and their ends in our DFT code, with the learned potential PET-MAD choosing the steps (162 atoms): 2,650 s on 16 vCPUs (AMD EPYC).", "rev-vdW-DF2 single point in our DFT code, with a search for lower electronic states, 2 runs (157 to 162 atoms): 46 to 79 s each on 16 vCPUs (AMD EPYC, Intel Xeon).", "RPBE single point in our DFT code, with a search for lower electronic states, 2 runs (157 to 162 atoms): 25 to 36 s each on 16 vCPUs (AMD EPYC).", "HSE06-D3(BJ) single point in our DFT code, with a search for lower electronic states, 2 runs (157 to 162 atoms): 16 to 20 s each on one H100.", "ωB97M-V single point in our DFT code, with a search for lower electronic states, 2 runs (157 to 162 atoms): 25 s each on one H100.", "rev-vdW-DF2 single point of a molecule in our DFT code, with a search for lower electronic states (5 atoms): 13 s on 8 vCPUs (AMD EPYC).", "RPBE single point of a molecule in our DFT code, with a search for lower electronic states (5 atoms): 7 s on 8 vCPUs (AMD EPYC).", "HSE06-D3(BJ) single point of a molecule in our DFT code, with a search for lower electronic states (5 atoms): 13 s on 8 vCPUs (AMD EPYC).", "ωB97M-V single point of a molecule in our DFT code, with a search for lower electronic states (5 atoms): 31 s on 8 vCPUs (AMD EPYC).", "rev-vdW-DF2 single points on 3 structures in our DFT code, with a search for lower electronic states (162 atoms): 320 s on 16 vCPUs (Intel Xeon).", "RPBE single points on 3 structures in our DFT code, with a search for lower electronic states (162 atoms): 80 s on 16 vCPUs (AMD EPYC).", "HSE06-D3(BJ) single points on 3 structures in our DFT code, with a search for lower electronic states (162 atoms): 46 s on one H100.", "ωB97M-V single points on 3 structures in our DFT code, with a search for lower electronic states (162 atoms): 77 s on one H100.", "r²SCAN+rVV10 force constants by finite differences in our DFT code, 4 runs (157 to 162 atoms): 796 to 1,266 s each on 16 vCPUs (AMD EPYC, Intel Xeon).", "r²SCAN+rVV10 force constants by finite differences in our DFT code (5 atoms): 55 s on 8 vCPUs (AMD EPYC)."]}